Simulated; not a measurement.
{"material": "amorphous Hf₆₆Si₂₁Al₁₃ oxynitride with 10% N", "nominal_atomic_percent": {"Al": 4.57, "Hf": 23.22, "N": 6.48, "O": 58.34, "Si": 7.39}, "how_its_cells_were_made": "The learned potential PET-MAD-S 1.6 cooled 6 melts of about 100 atoms (starting temperature 4100 to 4400 K) at 89 to 97 K/ps, with its pressure corrected to DFT's, to 45% of their starting temperature, and then to 300 K in a few ps. VASP, in r²SCAN+rVV10 without spin, then relaxed each glass's atoms and volume at 0 K. Springs kept the hot anions from pairing. So fast a quench leaves more disorder than a real glass has, and the composition may really crystallise or unmix.", "cell": "Number 4 of 6. One cell's values scatter about the glass's.", "atoms_in_the_cell": {"Al": 5, "Hf": 23, "N": 7, "O": 57, "Si": 7}, "structure": {"method": "A learned potential's quench, last relaxed in r²SCAN+rVV10 by our DFT code.", "cubic_cell_side_angstrom": 10.492, "positions_angstrom": {"Al": [[2.81, 1.47, 3.97], [7.43, 5.27, 1.72], [5.1, 3.42, 4.44], [4.16, 10.28, 0.62], [2.76, 4.12, 5.91]], "Hf": [[1.43, 6.9, 5.74], [6.72, 0.46, 2.84], [3.17, 9.01, 8.06], [2.47, 5.04, 2.89], [5.16, 3.74, 9.4], [7.2, 7.82, 4.56], [5.0, 7.47, 10.23], [9.4, 2.07, 2.7], [3.17, 1.64, 7.27], [10.41, 9.02, 3.63], [10.32, 2.4, 8.43], [7.31, 4.34, 6.35], [9.6, 5.21, 4.0], [2.32, 2.53, 0.57], [10.34, 4.65, 0.72], [4.6, 6.56, 6.09], [8.08, 7.88, 0.98], [8.01, 0.19, 6.03], [7.49, 0.28, 10.16], [2.31, 5.46, 9.18], [3.51, 8.27, 3.13], [0.28, 0.22, 0.38], [9.6, 5.54, 8.01]], "N": [[6.91, 8.52, 9.75], [9.92, 1.03, 6.58], [5.13, 8.26, 4.7], [0.33, 4.26, 9.21], [1.88, 0.01, 7.57], [3.65, 2.42, 5.41], [1.26, 0.91, 4.85]], "O": [[7.06, 2.16, 6.52], [3.1, 6.61, 4.2], [10.45, 7.02, 4.33], [1.31, 9.03, 0.15], [3.13, 3.39, 8.91], [5.82, 0.32, 0.97], [9.33, 1.18, 9.62], [8.7, 9.19, 4.76], [3.04, 7.94, 6.38], [2.45, 2.82, 2.82], [2.99, 7.4, 9.28], [9.12, 5.39, 5.96], [7.98, 1.34, 1.51], [5.87, 4.44, 7.72], [7.39, 8.69, 6.73], [1.52, 4.87, 4.85], [4.34, 8.64, 1.33], [7.96, 6.34, 3.23], [1.35, 1.54, 9.59], [2.34, 7.03, 1.81], [10.03, 3.11, 4.5], [7.92, 6.57, 8.22], [4.4, 5.51, 9.95], [4.53, 4.43, 2.78], [0.25, 2.57, 1.18], [6.41, 4.0, 1.01], [6.58, 6.28, 5.71], [1.28, 2.92, 6.71], [7.29, 8.96, 2.59], [8.77, 4.05, 2.31], [5.49, 2.19, 3.02], [4.36, 4.76, 5.3], [4.38, 2.68, 0.63], [6.89, 2.37, 9.42], [0.69, 6.46, 10.38], [5.35, 7.47, 7.95], [7.2, 0.27, 8.07], [6.33, 6.69, 1.14], [10.35, 0.23, 2.36], [4.33, 9.75, 9.47], [10.2, 7.91, 1.86], [4.93, 1.85, 8.17], [2.16, 4.56, 0.77], [8.69, 5.89, 0.54], [2.88, 5.44, 7.12], [4.31, 10.29, 6.63], [6.81, 3.84, 4.55], [6.26, 0.1, 4.9], [1.83, 9.05, 3.47], [0.5, 5.21, 2.54], [8.85, 3.63, 7.66], [0.55, 8.91, 5.78], [9.01, 9.57, 0.28], [2.72, 0.62, 1.17], [8.27, 1.13, 4.07], [3.94, 10.46, 3.87], [0.68, 6.6, 7.56]], "Si": [[1.07, 7.63, 0.94], [6.52, 1.74, 7.97], [0.31, 2.15, 5.54], [4.82, 9.89, 5.16], [0.85, 10.41, 6.26], [5.23, 3.31, 1.84], [6.97, 7.9, 8.12]]}}, "density": {"method": "The volume that VASP's r²SCAN+rVV10 gave after the learned potential's quench.", "known_error": "It was 4% from the measured density (root mean square) in 45 oxide glasses and dense films.", "g_per_cm3": 7.83}, "thermal_conductivity": {"method": "Calculated by the harmonic theory of Allen and Feldman, in r²SCAN+rVV10 without spin, by our plane-wave PAW DFT code. That relaxed the cell's atoms again at its volume, to 0.003 eV/Å, and found its force constants by perturbation theory, at 500 eV and Γ. They were interpolated to 4×4×4 wavevectors, with the long-ranged forces of the Born charges. A mode's diffusivity sums its couplings to the others by the heat flux, and we gave that sum's delta function a Gaussian's standard deviation of 1.3 meV, which is four spacings of the lower half of the modes. The modes have Bose–Einstein statistics, and the structure is frozen at every temperature. Anharmonicity, the long free paths of sound waves, any electrons' heat and a film's interfaces are left out.", "known_error": "It usually reads low, and it failed its check on films. For about 55 bulk oxide glasses at room temperature, it gave a median 0.8 of the measured value, and 0.65 to 1.1 for eight in ten. About a quarter of those were measured as diffusivities, which we multiplied by our own heat capacities. For 19 oxide and nitride films the median was 0.8 too, but that range was 0.5 to 1.6, and it predicted the changes between one laboratory's films no better than assuming none. In–Zn and In–Ga–Zn oxides read 0.45 to 0.75, and no oxide of Hf or Zr could be checked. Other temperatures are nearly unchecked, and the cold values can be much lower still, as Si₃N₄'s was at 100 K.", "at_300_k_w_per_m_k": 0.812, "along_x_y_and_z_at_300_k_w_per_m_k": [0.783, 0.872, 0.782], "by_temperature_w_per_m_k": {"100 K": 0.38, "150 K": 0.535, "200 K": 0.655, "250 K": 0.746, "300 K": 0.812, "400 K": 0.898, "500 K": 0.948, "600 K": 0.978}}, "dielectric_response": {"method": "Perturbation theory in r²SCAN+rVV10 by our DFT code, on a shifted 2×2×2 mesh, with the ions' part from the harmonic modes at Γ. One soft mode can dominate that part in a cell.", "known_error": "These weren't themselves checked against measurements. In 356 oxide cells both constants were a median 2% above those of a method in VASP, whose static constant erred by about 25% against measured oxides. That one was 1.6 to 1.8 times too high for five of nine films with much La or Zr, and only 0.4 to 0.6 of the four highest measured constants, those of Nb₂O₅, SrTa₂O₆, LaLuO₃ and a bismuth borate.", "electronic_dielectric_constant": 4.2, "static_dielectric_constant": 17.4, "mean_born_charges_e": {"Al": 3.04, "Hf": 4.9, "N": -2.66, "O": -2.33, "Si": 3.33}}, "run_times": ["r²SCAN+rVV10 relaxation, perturbation theory with a field and Allen–Feldman sums in our DFT code (99 atoms): 686 s on 16 vCPUs (AMD EPYC)."]}